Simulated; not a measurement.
{"formula": "MnCo3H4", "space_group": "Pm-3m", "property": "magnetic ground state among collinear orders", "method": {"name": "r²SCAN", "program": "dft", "known_error": "On metals of V to Ni other than oxides and halides in our tests, it told rightly whether a magnet has a net moment or is an antiferromagnet in 82 of 96, made strong magnets' net moments 14% too large on average, and gave moments to 13 of 22 that have no magnetic order. Its competing phases and elements may have used any of our builds. Put on one zero, their energies agreed within 0.13 meV per atom in nine of ten, but about one magnetic run in fifty ended in another state."}, "notes": ["The moments are spins alone, and a site's is that within a sphere whose radius is about 0.4 of its atom's shortest bond.", "A label such as H1 counts that element's sites, in the structure's order.", "The polarisation is averaged over about 0.1 eV.", "Moments that are too large can reverse the polarisation's sign, as they do in iron.", "In our tests r²SCAN made most magnetic metals' net moments too large, a few by over half. A weak moment can be several times too large, and even a large one may not be real.", "r²SCAN puts the magnetic metals Cr, Fe and Co too low in energy beside many of their compounds, so this crystal's energy above the hull may be too high."], "caution": "Some of these results are doubtful; see the notes after them.", "values": {"magnetic_order": "ferromagnetic", "kind_of_order_is_decided_in_this_method": true, "net_moment_μB_per_formula_unit": 7.03, "magnetisation_T": 1.58, "site_moments_μB": {"Mn": 2.84, "Co": 1.35, "H1": -0.03}, "spin_polarisation_at_fermi_level_percent": 0, "list_of_orders": [{"order": "parallel spins", "energy_meV_per_magnetic_atom": 0}, {"order": "spins opposed in 1/4 of the Co–Mn pairs at 2.64 Å and half of the Mn–Mn pairs at 3.73 Å", "energy_meV_per_magnetic_atom": 114}, {"order": "spins opposed in half of the Co–Mn pairs at 2.64 Å and all of the Mn–Mn pairs at 3.73 Å (1.0 μB on Co)", "energy_meV_per_magnetic_atom": 175}, {"order": "Co opposed to Mn (spins opposed in all of the Co–Mn pairs at 2.64 Å and none of the Mn–Mn pairs at 3.73 Å)", "energy_meV_per_magnetic_atom": 378}]}, "structure": {"cell": {"a": 3.731}, "sites": [["Mn", "1a", 0, 0, 0], ["Co", "3c", 0, 0.5, 0.5], ["H", "1b", 0.5, 0.5, 0.5], ["H", "3d", 0.5, 0, 0]], "relaxed_in": "r²SCAN", "starting_structure": "a calculated one from the Alexandria database"}, "ground_state": {"method": "r²SCAN", "program": "dft", "energy_above_hull_meV_per_atom": 50}, "notes_on_the_results": {"notes": ["By their coarse meshes of k-points, the list's energies can be several meV off.", "This is the lowest state found from ten collinear starts. The list's distances and energies, per Mn or Co atom, are from rougher runs with fewer k-points, on the structure relaxed from parallel spins. With the two compared states relaxed and with the full k-points, the best other state of short period (spins opposed in half of the Co–Mn pairs at 2.64 Å and all of Mn–Mn at 3.73 Å) lies 158 meV per Mn or Co atom higher. An order that turns over less often, as with two layers up and two down, or unevenly, as with one spin in four, lies closer to parallel spins, at +100 meV per Mn or Co atom with the full k-points, but isn't counted as the best other state. The list leaves out further states, from +182 up."]}}